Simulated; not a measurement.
{"material": "amorphous C₆₄B₁₈Si₁₈ at 2.051 g/cm³", "nominal_atomic_percent": {"B": 18.0, "C": 64.0, "Si": 18.0}, "how_its_cells_were_made": "Learned potentials (NEPs) cooled 6 melts of about 100 atoms (starting temperature 3300 to 3800 K) at 7.8 to 120 K/ps, at the stated density. Of several coolings of each, the amorphous one of lowest energy was annealed by the learned potential PET-MAD. The amorphous ones were 5 from NEP89. VASP, in r²SCAN+rVV10 without spin, then relaxed each glass's atoms at 0 K. Springs hindered gas molecules from forming while it was hot. The density is an input. So fast a quench leaves far more dangling bonds than a real film has, and the composition may really crystallise or unmix.", "remarks": ["Some of these results are doubtful; see the notes after them."], "cell": "Number 5 of 5. One cell's values scatter about the glass's.", "atoms_in_the_cell": {"B": 18, "C": 64, "Si": 18}, "structure": {"method": "A learned potential's quench, last relaxed in r²SCAN+rVV10 by our DFT code.", "cubic_cell_side_angstrom": 10.595, "positions_angstrom": {"B": [[2.07, 0.7, 5.04], [0.54, 10.19, 2.96], [4.68, 7.8, 8.94], [6.24, 2.53, 2.13], [4.76, 3.4, 3.94], [9.89, 0.39, 0.9], [8.5, 6.51, 2.12], [8.62, 3.54, 5.13], [7.89, 7.43, 5.98], [3.47, 6.63, 0.19], [4.84, 9.99, 0.54], [4.36, 7.01, 3.87], [10.41, 4.64, 8.68], [2.79, 7.64, 5.73], [1.65, 3.66, 2.5], [1.65, 6.02, 7.94], [0.08, 8.0, 1.67], [7.01, 5.4, 3.91]], "C": [[7.38, 3.43, 4.26], [4.62, 5.7, 0.68], [1.14, 8.44, 7.53], [8.62, 7.32, 3.48], [1.33, 4.51, 3.82], [8.45, 9.79, 9.73], [10.06, 8.59, 5.16], [9.34, 8.87, 7.58], [9.17, 8.31, 6.24], [6.06, 4.21, 4.52], [3.67, 2.68, 4.83], [9.91, 3.21, 4.38], [1.78, 7.49, 8.33], [2.24, 5.56, 4.18], [2.08, 6.25, 5.45], [1.95, 2.17, 2.98], [0.38, 4.09, 4.77], [0.02, 9.11, 8.16], [6.27, 1.18, 1.42], [4.74, 2.91, 2.43], [5.96, 8.57, 9.2], [7.44, 0.55, 0.98], [0.2, 6.77, 0.9], [8.25, 9.05, 8.49], [7.77, 6.65, 4.6], [9.48, 6.28, 0.91], [6.73, 7.69, 7.0], [3.51, 8.06, 10.01], [3.57, 9.25, 0.33], [3.41, 5.82, 3.43], [1.96, 0.36, 1.37], [0.41, 4.61, 6.14], [0.58, 0.72, 1.68], [7.46, 4.3, 7.27], [4.3, 7.66, 5.41], [0.19, 9.56, 9.49], [0.55, 1.79, 2.68], [2.09, 4.16, 1.09], [6.07, 9.57, 10.26], [2.76, 1.32, 2.07], [1.72, 8.8, 6.29], [4.98, 0.7, 1.31], [7.51, 2.72, 3.02], [9.73, 10.13, 10.21], [10.35, 8.92, 2.71], [5.39, 7.59, 2.9], [7.0, 8.43, 8.25], [8.67, 4.1, 6.61], [7.34, 5.46, 2.29], [2.56, 1.99, 4.38], [8.7, 2.0, 2.58], [2.31, 9.87, 0.47], [1.47, 9.26, 10.06], [9.95, 2.35, 3.23], [7.34, 10.15, 10.54], [4.08, 1.62, 1.93], [10.0, 4.4, 7.16], [0.74, 9.28, 5.26], [8.67, 1.05, 1.49], [1.29, 5.02, 9.11], [1.39, 5.61, 6.46], [9.67, 8.28, 3.8], [2.15, 8.18, 9.49], [1.15, 10.28, 4.36]], "Si": [[5.07, 6.72, 7.08], [7.74, 3.89, 1.34], [3.76, 4.62, 1.98], [9.08, 4.87, 10.28], [7.11, 4.57, 9.03], [4.81, 4.54, 9.79], [5.11, 0.26, 6.94], [5.81, 4.42, 6.4], [2.73, 10.59, 6.78], [3.05, 1.72, 8.48], [2.48, 3.67, 9.8], [1.63, 5.8, 0.25], [6.82, 8.16, 3.82], [6.26, 2.74, 10.31], [5.74, 8.88, 5.79], [5.89, 6.39, 1.73], [4.37, 2.49, 6.58], [5.15, 0.86, 9.23]]}}, "density": {"method": "It's an input.", "g_per_cm3": 2.05}, "pressure": {"method": "The static pressure at that density, in r²SCAN+rVV10 by our DFT code.", "known_error": "It was within 1.5 GPa of VASP's in 19 films. It depends on the quench, and isn't a prediction of a deposited film's stress.", "gpa": -2.0}, "thermal_conductivity": {"method": "Calculated by the harmonic theory of Allen and Feldman, in r²SCAN+rVV10 without spin, by our plane-wave PAW DFT code. That relaxed the cell's atoms again at its volume, to 0.003 eV/Å, and found its force constants by perturbation theory, at 500 eV and the k-point (¼, ¼, ¼). They were interpolated to 4×4×4 wavevectors. The long-ranged forces of the Born charges are left out in this cell, where the filled and empty levels at that k-point, which may be a defect's, lie within 0.5 eV, and the levels there are smeared by 0.05 eV. A mode's diffusivity sums its couplings to the others by the heat flux, and we gave that sum's delta function a Gaussian's standard deviation of 2.1 meV, which is four spacings of the lower half of the modes. The modes have Bose–Einstein statistics, and the structure is frozen at every temperature. Anharmonicity, the long free paths of sound waves, any electrons' heat and a film's interfaces are left out.", "known_error": "It failed its check, and can read far too low. For 17 films of silicon nitride, silicon and carbon at room temperature, it gave a median 0.7 of the measured value, and 0.4 to 1.0 for eight in ten. It told them apart no better than one constant does. Hydrogenated silicon came out at a third of the measured value, and a bulk diamond-like carbon at under a tenth. Three carbon films read 0.8 to 1.5 at room temperature, and 0.4 to 0.9 at 100 K.", "at_300_k_w_per_m_k": 1.33, "along_x_y_and_z_at_300_k_w_per_m_k": [1.59, 0.993, 1.41], "by_temperature_w_per_m_k": {"100 K": 0.443, "150 K": 0.722, "200 K": 0.965, "250 K": 1.17, "300 K": 1.33, "400 K": 1.57, "500 K": 1.72, "600 K": 1.82}}, "notes_on_the_results": {"remarks": ["1 of the 6 melts ended with crystallites or stacked layers, and is left out."]}, "run_times": ["r²SCAN+rVV10 relaxation, perturbation theory and Allen–Feldman sums in our DFT code (100 atoms): 429 s on 16 vCPUs (AMD EPYC)."]}